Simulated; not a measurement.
{"material": "amorphous Hf₀.₉Zr₀.₁O₁.₇₁N₀.₁₉ on Si", "family": "amorphous insulators on silicon, germanium and other cubic channels", "design": {"channel": "Si", "host": "Hf", "guest": "Zr", "share": 0.1, "nitrogen": 0.1}, "what": "one periodic stack of amorphous Hf₀.₉Zr₀.₁O₁.₇₁N₀.₁₉ and Si(001), with two interfaces", "formula": "Hf35Zr4N10O79Si88", "method": "A stack is periodic, with two abrupt interfaces on Si(001), and has no native oxide, interlayer, hydrogen or fixed charge. The insulator has just enough extra anions to take the electrons of the faces' cut bonds. The insulator was melted and quenched between the faces by the learned potential PET-MAD, with every mass set to 25 u, under restraints that keep the channel whole, its back bonds free of anions, the anions apart and the film unpolarised. Then r²SCAN relaxed it for up to about eight steps at one k-point, with the channel's inner planes held, and lined up the two sides by the potentials at their atoms. The insulator's edges are medians over 6 cells of the glass alone, which PET-MAD quenched and r²SCAN relaxed. They are from PBE0 with 1/ε∞ of exact exchange, in one snapshot of PET-MAD's zero-point and 300 K vibrations. The channel's edges are HSE06's at r²SCAN's lattice, with the valence edge raised as spin–orbit coupling raises r²SCAN's. The code is our DFT code, but for the channel's lattice and spin–orbit shift and the glass's ε∞, which are VASP's.", "check_against_measurements": {"summary": "This method failed its check, against internal photoemission from one group on 12 channels and photoemission from seven groups on silicon. Between channels, a change in the insulator's conduction edge over the channel's valence edge was 0.68 eV off (root mean square), where 0.5 was allowed and predicting no change gives 0.70. A change of insulator was 0.69 eV off for electrons, against 0.64, and 0.87 for holes, against 0.92. Without silica, both were about twice as far off as predicting no change. Against internal photoemission, the conduction edges of insulators other than silica lay 0.5 eV too low on silicon, on average, and 0.5 eV too high on germanium. Barriers for holes were 0.7 eV too high on average, and Al₂O₃'s and HfO₂'s on silicon 0.9 to 2.3 eV too high. Nine of the alloy channels weren't compared, SiGe among them. The channel's gap, which the barrier for electrons subtracts, is unchecked, as are the density, the permittivity and the bonds.", "properties": {}}, "caveats": ["The potential feels no long-range field, and it sets where the ions near the interface end up, and so the interface's dipole. Melting eight pairs again in r²SCAN moved their mean barriers by up to 0.7 eV, and the standard errors leave that out.", "A stack has a gap if r²SCAN gives it over 0.3 eV at its one k-point. The others are averaged in, and the mean is unsound if they are the majority.", "By our own rule, a cell is partly crystallised if its cations' strongest Bragg peak is over half a perfect crystal's. Glassy ones have 0.15 to 0.4 of it, and some lie between.", "The hybrid's gaps of these glasses can miss those of real films by about 2 eV either way. Silica's is 9.9 eV against a measured 8.9 (Afanas'ev and Stesmans, 2000)."], "against_photoemission": "This very pair wasn't compared. In the check's HfO₂ on Si, the insulator's conduction edge over the channel's valence edge is 0.65 eV below the median of 3 series of measurements (whose values span 0.1 eV), and the barrier for holes is 1.12 eV above the median of 6 series of measurements (whose values span 0.6 eV). In the check's Hf₀.₉Si₀.₁O₂ on Si, the insulator's conduction edge over the channel's valence edge is 0.25 eV below one group's measured value, and the barrier for holes is 0.63 eV above one group's measured value. Nitrogen moves the valence edge, and this design may miss by another amount.", "this_stack": {"electron_barrier_ev": 1.409, "hole_barrier_ev": 2.614, "r2scan_gap_at_one_k_point_ev": 1.258}, "mean_of_all_stacks": {"electron_barrier_ev": 1.39, "hole_barrier_ev": 2.634, "percent_with_a_gap": 90.0}, "partly_crystallised": false, "strongest_bragg_peak_of_the_cations": 0.285, "mean_atom_of_the_channel_faces": {"bonds_to_insulator_anions": 2.0, "bonds_to_insulator_cations": 0.0, "bonds_along_the_face": 0.0, "share_with_under_four_bonds": 0.0}, "largest_force_left_ev_angstrom": 0.099, "quench_ps": 13.8, "structure_from_learned_potential": {"lattice_angstrom": [[10.88, 0.0, 0.0], [0.0, 10.88, 0.0], [0.0, 0.0, 30.033]], "sites_fractional": [["Si", 0.0315, 0.0278, 0.4625], ["Si", 0.2297, 0.242, 0.4518], ["Si", 0.9673, 0.4822, 0.4577], ["Si", 0.2685, 0.7783, 0.4494], ["Si", 0.4778, 0.981, 0.4536], ["Si", 0.7628, 0.2701, 0.4505], ["Si", 0.5256, 0.5339, 0.4531], ["Si", 0.7351, 0.7382, 0.4488], ["Si", 0.1152, 0.3796, 0.4096], ["Si", 0.3717, 0.1267, 0.409], ["Si", 0.122, 0.8858, 0.4094], ["Si", 0.3759, 0.6298, 0.4079], ["Si", 0.6227, 0.3818, 0.4076], ["Si", 0.878, 0.121, 0.4124], ["Si", 0.6192, 0.8766, 0.4069], ["Si", 0.8735, 0.6227, 0.4072], ["Si", 0.9973, 0.2487, 0.3636], ["Si", 0.2498, 0.0026, 0.3622], ["Si", 0.0002, 0.7528, 0.3641], ["Si", 0.2487, 0.4991, 0.3643], ["Si", 0.4978, 0.2515, 0.3636], ["Si", 0.7525, 0.0, 0.3642], ["Si", 0.4997, 0.7503, 0.3611], ["Si", 0.75, 0.5006, 0.3612], ["Si", 0.125, 0.125, 0.317], ["Si", 0.375, 0.375, 0.317], ["Si", 0.125, 0.625, 0.317], ["Si", 0.375, 0.875, 0.317], ["Si", 0.625, 0.125, 0.317], ["Si", 0.875, 0.375, 0.317], ["Si", 0.625, 0.625, 0.317], ["Si", 0.875, 0.875, 0.317], ["Si", 0.0, 0.0, 0.2717], ["Si", 0.25, 0.25, 0.2717], ["Si", 0.0, 0.5, 0.2717], ["Si", 0.25, 0.75, 0.2717], ["Si", 0.5, 0.0, 0.2717], ["Si", 0.75, 0.25, 0.2717], ["Si", 0.5, 0.5, 0.2717], ["Si", 0.75, 0.75, 0.2717], ["Si", 0.125, 0.375, 0.2264], ["Si", 0.375, 0.125, 0.2264], ["Si", 0.125, 0.875, 0.2264], ["Si", 0.375, 0.625, 0.2264], ["Si", 0.625, 0.375, 0.2264], ["Si", 0.875, 0.125, 0.2264], ["Si", 0.625, 0.875, 0.2264], ["Si", 0.875, 0.625, 0.2264], ["Si", 0.0, 0.25, 0.1811], ["Si", 0.25, 0.0, 0.1811], ["Si", 0.0, 0.75, 0.1811], ["Si", 0.25, 0.5, 0.1811], ["Si", 0.5, 0.25, 0.1811], ["Si", 0.75, 0.0, 0.1811], ["Si", 0.5, 0.75, 0.1811], ["Si", 0.75, 0.5, 0.1811], ["Si", 0.125, 0.125, 0.1358], ["Si", 0.375, 0.375, 0.1358], ["Si", 0.125, 0.625, 0.1358], ["Si", 0.375, 0.875, 0.1358], ["Si", 0.625, 0.125, 0.1358], ["Si", 0.875, 0.375, 0.1358], ["Si", 0.625, 0.625, 0.1358], ["Si", 0.875, 0.875, 0.1358], ["Si", 0.0082, 0.9913, 0.0901], ["Si", 0.2532, 0.2456, 0.0904], ["Si", 0.9995, 0.5008, 0.0898], ["Si", 0.2537, 0.746, 0.0887], ["Si", 0.5028, 0.9967, 0.0882], ["Si", 0.7472, 0.2495, 0.0891], ["Si", 0.5082, 0.4898, 0.0894], ["Si", 0.7515, 0.7489, 0.0912], ["Si", 0.1261, 0.3724, 0.0465], ["Si", 0.3774, 0.1212, 0.0423], ["Si", 0.1312, 0.8655, 0.0402], ["Si", 0.3816, 0.6144, 0.0462], ["Si", 0.6285, 0.366, 0.0375], ["Si", 0.8716, 0.1139, 0.0491], ["Si", 0.6298, 0.8677, 0.0433], ["Si", 0.8742, 0.6268, 0.0447], ["Si", 0.0083, 0.2277, 0.0076], ["Si", 0.237, 0.0157, 0.9957], ["Si", 0.9807, 0.7602, 0.9955], ["Si", 0.2746, 0.4707, 0.002], ["Si", 0.4756, 0.2581, 0.9914], ["Si", 0.7784, 0.9724, 0.9995], ["Si", 0.5256, 0.7163, 0.0009], ["Si", 0.7392, 0.5202, 0.9968], ["N", 0.6192, 0.2996, 0.7654], ["Hf", 0.0839, 0.2833, 0.6403], ["N", 0.7113, 0.7595, 0.7087], ["O", 0.2603, 0.9684, 0.7586], ["N", 0.2002, 0.1126, 0.6352], ["N", 0.2653, 0.0071, 0.9395], ["O", 0.8138, 0.4769, 0.9526], ["Hf", 0.3977, 0.8993, 0.7956], ["Zr", 0.8671, 0.3684, 0.9027], ["O", 0.2181, 0.523, 0.9568], ["Hf", 0.951, 0.0757, 0.8182], ["O", 0.4895, 0.2034, 0.9398], ["Hf", 0.6523, 0.1109, 0.9015], ["O", 0.7448, 0.9974, 0.5615], ["Zr", 0.0177, 0.7717, 0.6377], ["O", 0.0774, 0.4024, 0.7902], ["O", 0.6297, 0.6183, 0.9829], ["N", 0.7188, 0.2238, 0.5973], ["Hf", 0.1328, 0.8165, 0.7465], ["Hf", 0.5889, 0.8792, 0.6017], ["Hf", 0.1341, 0.2984, 0.8432], ["O", 0.8989, 0.6195, 0.6404], ["O", 0.4945, 0.3017, 0.6546], ["Hf", 0.4504, 0.3243, 0.8014], ["N", 0.2038, 0.7262, 0.6247], ["Hf", 0.3067, 0.9126, 0.6422], ["O", 0.2069, 0.7276, 0.4951], ["O", 0.0054, 0.978, 0.5147], ["O", 0.6179, 0.5526, 0.7358], ["O", 0.5022, 0.9959, 0.8982], ["O", 0.8249, 0.4513, 0.8394], ["O", 0.5368, 0.031, 0.4987], ["Hf", 0.5129, 0.2053, 0.7092], ["O", 0.7341, 0.4977, 0.5681], ["O", 0.4454, 0.7454, 0.7577], ["O", 0.4886, 0.0329, 0.5915], ["Hf", 0.8126, 0.2693, 0.7201], ["O", 0.7102, 0.9599, 0.6448], ["Hf", 0.3647, 0.1332, 0.8906], ["O", 0.0236, 0.9797, 0.8795], ["O", 0.7059, 0.757, 0.5686], ["O", 0.4928, 0.2724, 0.5648], ["O", 0.0325, 0.6872, 0.8522], ["O", 0.2468, 0.92, 0.5758], ["O", 0.5294, 0.492, 0.8222], ["O", 0.9746, 0.2137, 0.8714], ["O", 0.4463, 0.7737, 0.8486], ["O", 0.8869, 0.8762, 0.983], ["Zr", 0.629, 0.9277, 0.7054], ["Hf", 0.3532, 0.3892, 0.5454], ["Hf", 0.6201, 0.1401, 0.545], ["O", 0.925, 0.204, 0.6704], ["O", 0.2999, 0.9768, 0.8509], ["O", 0.62, 0.5837, 0.6489], ["Hf", 0.8462, 0.8022, 0.7556], ["O", 0.6331, 0.639, 0.4753], ["Hf", 0.1236, 0.8502, 0.8488], ["O", 0.2629, 0.5498, 0.5626], ["O", 0.9758, 0.7843, 0.7057], ["O", 0.4874, 0.4963, 0.5866], ["O", 0.8235, 0.6483, 0.7905], ["O", 0.4569, 0.7734, 0.9579], ["O", 0.7603, 0.0555, 0.8499], ["O", 0.8164, 0.8078, 0.4861], ["O", 0.2182, 0.7704, 0.8996], ["Hf", 0.3817, 0.8571, 0.9077], ["O", 0.2963, 0.336, 0.4859], ["O", 0.0229, 0.6898, 0.9512], ["Hf", 0.378, 0.183, 0.6156], ["O", 0.9761, 0.7193, 0.5688], ["N", 0.8501, 0.1783, 0.7764], ["O", 0.271, 0.189, 0.5552], ["O", 0.0944, 0.618, 0.7569], ["Hf", 0.6296, 0.3828, 0.6148], ["O", 0.7018, 0.2266, 0.4964], ["Hf", 0.1776, 0.4563, 0.7371], ["O", 0.746, 0.9495, 0.7649], ["Hf", 0.9743, 0.5501, 0.813], ["O", 0.4621, 0.7513, 0.563], ["N", 0.4008, 0.0765, 0.6782], ["O", 0.8433, 0.4487, 0.7417], ["Zr", 0.2745, 0.7365, 0.556], ["N", 0.0109, 0.8939, 0.7895], ["O", 0.0394, 0.4542, 0.8766], ["Hf", 0.9191, 0.5381, 0.5716], ["O", 0.2428, 0.7677, 0.8016], ["O", 0.1096, 0.1135, 0.9921], ["O", 0.1356, 0.1362, 0.4757], ["O", 0.9633, 0.2505, 0.9553], ["O", 0.5345, 0.1764, 0.8414], ["O", 0.1207, 0.478, 0.6724], ["Hf", 0.7695, 0.5702, 0.687], ["O", 0.1737, 0.9115, 0.6872], ["Hf", 0.254, 0.5378, 0.6337], ["Hf", 0.1364, 0.6013, 0.9068], ["O", 0.3666, 0.2246, 0.7506], ["O", 0.9941, 0.1713, 0.5885], ["O", 0.2756, 0.354, 0.6139], ["O", 0.022, 0.4148, 0.5979], ["O", 0.7301, 0.0397, 0.9548], ["O", 0.2689, 0.5516, 0.8599], ["O", 0.1533, 0.2745, 0.7077], ["O", 0.9559, 0.9291, 0.6078], ["Hf", 0.1385, 0.0741, 0.5674], ["O", 0.5231, 0.0108, 0.7641], ["O", 0.3199, 0.2712, 0.8437], ["O", 0.4799, 0.4999, 0.504], ["O", 0.333, 0.4678, 0.7735], ["N", 0.4851, 0.8327, 0.6594], ["O", 0.7174, 0.2778, 0.9015], ["Hf", 0.0711, 0.1107, 0.9232], ["O", 0.8681, 0.3708, 0.4618], ["O", 0.3732, 0.3664, 0.9862], ["O", 0.1975, 0.2241, 0.9055], ["O", 0.6814, 0.1276, 0.7062], ["O", 0.9803, 0.5281, 0.5085], ["O", 0.743, 0.3893, 0.6682], ["Hf", 0.3802, 0.6171, 0.8168], ["Hf", 0.508, 0.6644, 0.6979], ["Hf", 0.836, 0.1002, 0.6189], ["O", 0.3741, 0.8761, 0.4669], ["Hf", 0.6963, 0.4744, 0.7881], ["O", 0.3563, 0.5633, 0.6867], ["Hf", 0.2408, 0.1087, 0.7134], ["Hf", 0.5887, 0.6109, 0.5499], ["O", 0.1118, 0.153, 0.8051], ["Hf", 0.8681, 0.8605, 0.546], ["Hf", 0.6742, 0.1131, 0.7931]]}, "structure_after_r2scan": {"lattice_angstrom": [[10.88, 0.0, 0.0], [0.0, 10.88, 0.0], [0.0, 0.0, 30.033]], "sites_fractional": [["Si", 0.0303, 0.0302, 0.4618], ["Si", 0.2288, 0.2431, 0.4516], ["Si", 0.965, 0.4821, 0.4574], ["Si", 0.2672, 0.7785, 0.449], ["Si", 0.476, 0.9803, 0.4539], ["Si", 0.7616, 0.2711, 0.4503], ["Si", 0.5244, 0.5346, 0.4532], ["Si", 0.7332, 0.7388, 0.4484], ["Si", 0.1136, 0.3803, 0.4099], ["Si", 0.3714, 0.1271, 0.4097], ["Si", 0.1209, 0.8868, 0.4095], ["Si", 0.3747, 0.6296, 0.408], ["Si", 0.6215, 0.3823, 0.4078], ["Si", 0.8766, 0.122, 0.4127], ["Si", 0.6179, 0.8778, 0.4071], ["Si", 0.8726, 0.6233, 0.4076], ["Si", 0.9969, 0.2487, 0.3635], ["Si", 0.25, 0.0031, 0.3622], ["Si", 0.9997, 0.7527, 0.3639], ["Si", 0.2481, 0.4983, 0.364], ["Si", 0.4974, 0.2512, 0.3635], ["Si", 0.7523, 1.0, 0.364], ["Si", 0.4995, 0.7501, 0.3611], ["Si", 0.7497, 0.5006, 0.3612], ["Si", 0.125, 0.125, 0.317], ["Si", 0.375, 0.375, 0.317], ["Si", 0.125, 0.625, 0.317], ["Si", 0.375, 0.875, 0.317], ["Si", 0.625, 0.125, 0.317], ["Si", 0.875, 0.375, 0.317], ["Si", 0.625, 0.625, 0.317], ["Si", 0.875, 0.875, 0.317], ["Si", 0.0, 0.0, 0.2717], ["Si", 0.25, 0.25, 0.2717], ["Si", 0.0, 0.5, 0.2717], ["Si", 0.25, 0.75, 0.2717], ["Si", 0.5, 0.0, 0.2717], ["Si", 0.75, 0.25, 0.2717], ["Si", 0.5, 0.5, 0.2717], ["Si", 0.75, 0.75, 0.2717], ["Si", 0.125, 0.375, 0.2264], ["Si", 0.375, 0.125, 0.2264], ["Si", 0.125, 0.875, 0.2264], ["Si", 0.375, 0.625, 0.2264], ["Si", 0.625, 0.375, 0.2264], ["Si", 0.875, 0.125, 0.2264], ["Si", 0.625, 0.875, 0.2264], ["Si", 0.875, 0.625, 0.2264], ["Si", 0.0, 0.25, 0.1811], ["Si", 0.25, 0.0, 0.1811], ["Si", 0.0, 0.75, 0.1811], ["Si", 0.25, 0.5, 0.1811], ["Si", 0.5, 0.25, 0.1811], ["Si", 0.75, 0.0, 0.1811], ["Si", 0.5, 0.75, 0.1811], ["Si", 0.75, 0.5, 0.1811], ["Si", 0.125, 0.125, 0.1358], ["Si", 0.375, 0.375, 0.1358], ["Si", 0.125, 0.625, 0.1358], ["Si", 0.375, 0.875, 0.1358], ["Si", 0.625, 0.125, 0.1358], ["Si", 0.875, 0.375, 0.1358], ["Si", 0.625, 0.625, 0.1358], ["Si", 0.875, 0.875, 0.1358], ["Si", 0.0084, 0.9918, 0.0903], ["Si", 0.2531, 0.2462, 0.0905], ["Si", 0.9997, 0.501, 0.0902], ["Si", 0.2537, 0.7465, 0.0891], ["Si", 0.5032, 0.9969, 0.0886], ["Si", 0.7474, 0.2495, 0.0895], ["Si", 0.5077, 0.4903, 0.0895], ["Si", 0.7517, 0.749, 0.0912], ["Si", 0.1269, 0.3748, 0.0466], ["Si", 0.3787, 0.1226, 0.0428], ["Si", 0.1321, 0.8668, 0.0403], ["Si", 0.3819, 0.6166, 0.0464], ["Si", 0.6293, 0.3668, 0.0378], ["Si", 0.872, 0.1153, 0.0493], ["Si", 0.6301, 0.8696, 0.0433], ["Si", 0.8754, 0.6269, 0.045], ["Si", 0.0102, 0.229, 0.0084], ["Si", 0.2378, 0.0187, 0.9967], ["Si", 0.981, 0.7616, 0.9965], ["Si", 0.2758, 0.473, 0.0026], ["Si", 0.4756, 0.2608, 0.9928], ["Si", 0.7798, 0.9737, 1.0], ["Si", 0.527, 0.7175, 0.0016], ["Si", 0.7395, 0.5216, 0.9977], ["N", 0.6195, 0.3028, 0.7663], ["Hf", 0.0851, 0.2862, 0.6401], ["N", 0.711, 0.7624, 0.7084], ["O", 0.2603, 0.9726, 0.7597], ["N", 0.201, 0.1134, 0.6346], ["N", 0.2676, 0.0102, 0.9404], ["O", 0.8146, 0.478, 0.9535], ["Hf", 0.3975, 0.9032, 0.7963], ["Zr", 0.8687, 0.3713, 0.9034], ["O", 0.2198, 0.5266, 0.9573], ["Hf", 0.9512, 0.0789, 0.8191], ["O", 0.4915, 0.206, 0.941], ["Hf", 0.6531, 0.1135, 0.9022], ["O", 0.7403, 0.0004, 0.5618], ["Zr", 0.0128, 0.7731, 0.6372], ["O", 0.0819, 0.4068, 0.7903], ["O", 0.6309, 0.6199, 0.9832], ["N", 0.7162, 0.2258, 0.5975], ["Hf", 0.1335, 0.8204, 0.7467], ["Hf", 0.5882, 0.8836, 0.6017], ["Hf", 0.1349, 0.3014, 0.8436], ["O", 0.8947, 0.6212, 0.6401], ["O", 0.4918, 0.3052, 0.6547], ["Hf", 0.451, 0.329, 0.8021], ["N", 0.2006, 0.7304, 0.6246], ["Hf", 0.3043, 0.917, 0.6416], ["O", 0.2039, 0.7275, 0.4945], ["O", 0.0013, 0.9805, 0.514], ["O", 0.6189, 0.5582, 0.7368], ["O", 0.5036, 0.999, 0.899], ["O", 0.8274, 0.4555, 0.8398], ["O", 0.5337, 0.0299, 0.4994], ["Hf", 0.5125, 0.2101, 0.7096], ["O", 0.7306, 0.501, 0.5684], ["O", 0.4452, 0.7484, 0.7584], ["O", 0.4837, 0.0355, 0.5921], ["Hf", 0.8124, 0.2707, 0.7203], ["O", 0.7079, 0.9651, 0.6455], ["Hf", 0.3667, 0.1371, 0.8907], ["O", 0.0259, 0.9822, 0.8799], ["O", 0.7036, 0.7604, 0.5691], ["O", 0.4921, 0.2772, 0.5653], ["O", 0.0331, 0.6899, 0.8528], ["O", 0.2429, 0.9232, 0.5749], ["O", 0.5316, 0.4952, 0.823], ["O", 0.9762, 0.2167, 0.8722], ["O", 0.4467, 0.7785, 0.8493], ["O", 0.8871, 0.8769, 0.9834], ["Zr", 0.627, 0.9311, 0.7056], ["Hf", 0.3499, 0.3916, 0.5455], ["Hf", 0.6167, 0.1431, 0.5446], ["O", 0.9237, 0.2062, 0.6702], ["O", 0.3015, 0.9807, 0.8518], ["O", 0.6164, 0.5851, 0.6498], ["Hf", 0.8457, 0.8055, 0.7552], ["O", 0.6311, 0.6399, 0.4751], ["Hf", 0.1245, 0.8518, 0.8493], ["O", 0.2611, 0.5537, 0.5629], ["O", 0.9765, 0.7891, 0.7057], ["O", 0.4841, 0.5004, 0.587], ["O", 0.8266, 0.6512, 0.7898], ["O", 0.4579, 0.7753, 0.9585], ["O", 0.7602, 0.0581, 0.8504], ["O", 0.8125, 0.808, 0.4865], ["O", 0.219, 0.7741, 0.9003], ["Hf", 0.383, 0.8607, 0.9089], ["O", 0.2942, 0.338, 0.4859], ["O", 0.0233, 0.6921, 0.9518], ["Hf", 0.3779, 0.1868, 0.616], ["O", 0.9718, 0.7206, 0.5685], ["N", 0.8495, 0.18, 0.777], ["O", 0.2709, 0.1945, 0.5549], ["O", 0.0973, 0.6217, 0.7567], ["Hf", 0.6272, 0.3858, 0.6147], ["O", 0.699, 0.2267, 0.496], ["Hf", 0.1808, 0.4616, 0.7367], ["O", 0.7446, 0.9509, 0.7649], ["Hf", 0.9768, 0.553, 0.8133], ["O", 0.4589, 0.7543, 0.5641], ["N", 0.4017, 0.0801, 0.6792], ["O", 0.8429, 0.4494, 0.7419], ["Zr", 0.2716, 0.74, 0.5552], ["N", 0.0115, 0.8975, 0.7895], ["O", 0.0422, 0.4568, 0.8767], ["Hf", 0.9161, 0.5396, 0.5712], ["O", 0.2428, 0.7719, 0.8019], ["O", 0.1103, 0.1148, 0.9927], ["O", 0.1353, 0.1374, 0.4768], ["O", 0.9658, 0.2534, 0.956], ["O", 0.5339, 0.181, 0.8428], ["O", 0.1204, 0.4812, 0.6721], ["Hf", 0.7673, 0.5718, 0.6873], ["O", 0.1763, 0.9171, 0.688], ["Hf", 0.2531, 0.5421, 0.6338], ["Hf", 0.1376, 0.6047, 0.9076], ["O", 0.3669, 0.2305, 0.7508], ["O", 0.9949, 0.1735, 0.5885], ["O", 0.2726, 0.3572, 0.6142], ["O", 0.0184, 0.4177, 0.5982], ["O", 0.7318, 0.0417, 0.9551], ["O", 0.2717, 0.557, 0.8605], ["O", 0.1536, 0.2774, 0.7073], ["O", 0.9506, 0.9302, 0.6077], ["Hf", 0.1389, 0.0784, 0.5656], ["O", 0.5224, 0.0151, 0.7653], ["O", 0.3198, 0.2754, 0.8439], ["O", 0.4784, 0.5008, 0.5043], ["O", 0.3352, 0.4733, 0.7741], ["N", 0.484, 0.8371, 0.66], ["O", 0.7203, 0.2801, 0.9014], ["Hf", 0.0724, 0.1134, 0.9237], ["O", 0.8672, 0.37, 0.4633], ["O", 0.3739, 0.3689, 0.9863], ["O", 0.1987, 0.2253, 0.9056], ["O", 0.6807, 0.1305, 0.7075], ["O", 0.9791, 0.5295, 0.5083], ["O", 0.7376, 0.3905, 0.6691], ["Hf", 0.3839, 0.6208, 0.8175], ["Hf", 0.5067, 0.6673, 0.6987], ["Hf", 0.8362, 0.104, 0.6187], ["O", 0.3725, 0.8753, 0.4675], ["Hf", 0.698, 0.4774, 0.7888], ["O", 0.3526, 0.567, 0.6879], ["Hf", 0.2409, 0.1114, 0.714], ["Hf", 0.5851, 0.614, 0.55], ["O", 0.1109, 0.157, 0.8049], ["Hf", 0.8644, 0.863, 0.5458], ["Hf", 0.6742, 0.1156, 0.7937]]}, "definitions": "The barrier for holes is the channel's valence edge less the insulator's, and that for electrons is the insulator's conduction edge less the channel's. By our own rule, the glass's valence edge passes over one filled level for every 20 anions, which in oxides usually puts it 0.2 to 0.7 eV under the highest, and with nitrogen can put it further. Its conduction edge passes over up to as many empty levels that are spread over fewer than ten atoms.", "run_times": ["r²SCAN and HSE06 on the channel's crystal in our DFT code (8 atoms): 26 s on 16 vCPUs (Intel Xeon).", "melt, quench and vibrations of the glass with PET-MAD, 6 runs (99 atoms): 2,649 to 2,935 s each on 4 vCPUs (AMD EPYC).", "r²SCAN relaxation of the glass in our DFT code, 6 runs (99 atoms): 264 to 1,214 s each on 16 vCPUs (AMD EPYC, Intel Xeon).", "levels of the glass in our DFT code, once with HSE06 and twice with dielectric-dependent PBE0, 6 runs (99 atoms): 706 to 851 s each on 16 vCPUs (AMD EPYC, Intel Xeon).", "melt and quench of the insulator on the channel with PET-MAD, 10 runs (216 atoms): 578 to 5,066 s each on 16 vCPUs (AMD EPYC, Intel Xeon).", "r²SCAN relaxation of the stack in our DFT code, 10 runs (216 atoms): 151 to 537 s each on 16 vCPUs (AMD EPYC, Intel Xeon)."]}